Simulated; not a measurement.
{"reaction": "[Ba(H₂O)₉]²⁺ + C₆H₅O₇³⁻ ⇌ [Ba(C₆H₅O₇)(H₂O)₅]⁻ + 4 H₂O", "what": "Binding of C₆H₅O₇³⁻, to give Ba(II) with 1 × citrate, at a net charge of −1", "ligand": {"name": "citrate", "as_a_neutral_molecule": "C₆H₈O₇", "SMILES_without_its_movable_protons,_and_with_its_donors_numbered": "[O-:1]C(CC([O-:4])=[O:5])(CC([O-:6])=[O:7])C([O-:2])=[O:3]"}, "about": "An equilibrium in water at 25 °C and infinite dilution, of the sort that decides what wet etches, cleans and polishes dissolve and keep in solution. A complex here has one central atom, and is given in its lowest form found, with whatever number of bound waters that has. Ions and ligands are crossed to fill series, so many of these species would really precipitate, polymerise or react further, or form too slowly to be seen, and none of that is considered.", "series": ["Binding of C₆H₅O₇³⁻, to give M(II) with 1 × citrate, at a net charge of −1", "Binding of L, with a charge of −3, to give Ba(II) with 1 × L, at a net charge of −1", "Binding of C₆H₅O₇³⁻, to give Ba(II) with n × citrate, at a net charge of +2 − 3n"], "method": {"solvent": "There are two models of the water, both inside a continuum. The fuller one gives each solute 12 explicit outer waters, beyond any that are bound to its centre. The other has no outer waters. The continuum has no hydrogen bonds, and hydrates small or highly charged ions too weakly, so without outer waters a reaction that neutralises charge is often too favourable by many powers of ten.", "structures": "The learned potential OrbMol-v2, with a cheap continuum and corrections from DFT, searched the number of bound waters, the donors, the protons' places, the shape and the conformation. The lowest forms were then relaxed in B3LYP-D4 by PySCF, in C-PCM water with SMD's radii, with def2-SVP on H to F, def2-TZVP on heavier atoms (less the main groups' f functions), and diffuse functions on N, chalcogens and halogens. They were ranked by their free energy in ωB97M-V, the main method, less 8 kJ/mol for each bound water, which is our estimate of its gain from outer waters. The lowest was given outer waters, as were any close second and any likely form with one or two more bound waters, which may last only among outer ones. The lowest of those was then taken, by that method and the potential's vibrations, or by DFT's own where those were in doubt. It's used in every method. The model with no outer waters uses the form from which that cluster was begun, which needn't be its own lowest. Except under its clusters, a species is described below as it is with no outer waters.", "outer_waters": "The learned potential searched about 250 arrangements of the outer waters on that form, and B3LYP-D4 relaxed the whole of the likeliest cluster in which the solute keeps its protons and ligands. Its vibrations are from one-sided differences of DFT's forces, less the potential's estimate of their anharmonic error. A solute X has the chemical potential of X(H₂O)₁₂, less that of (H₂O)₁₂ at a twelfth of the liquid's concentration. One minimum so stands for the liquid's many arrangements. Bound waters may come off as it relaxes, which leaves more than 12 outer ones, and those further ones are subtracted at water's own chemical potential. The solute's conformation isn't searched again among the waters, so it may keep an inner hydrogen bond that they would really open. A free ligand, or an ion with only water's ligands, usually has the mean of two or three independent searches. Any CCSD(T) value with outer waters is ωB97M-V's, plus what CCSD(T) changes in the reaction without them, in which each proton is for this counted as H₃O⁺ less H₂O. There is none if a species has another form among the waters.", "free_energies": "All methods share the terms for nuclear motion: a rigid rotor with B3LYP-D4's unscaled harmonic vibrations, from differences of its forces, with Grimme's free-rotor entropy for modes under about 100 cm⁻¹. Small imaginary wavenumbers, which waters' nearly free turns often give, count as real. The terms include the spin's multiplicity and the symmetry number, which for a complex and its clusters is that of its donors on the nearest ideal polyhedron, halved if it's chiral and its ligand isn't. A linear complex has the whole molecule's, if that is larger. Other forms, conformers and orbital degeneracy aren't counted. Solutes are at 1 mol/L, and water is the pure liquid.", "energies": "Final energies are single points by PySCF, in the def2-TZVPD basis with density fitting, in SMD's continuum of water at 25 °C, with SMD18's radii for Br and I and at least 2 Å for each metal. Elements past Kr have def2's scalar-relativistic core potentials, and there is no other relativity, no spin–orbit coupling and no counterpoise correction. The second continuum is C-PCM, with 1.2 times the van der Waals radii (1.32 Å for H, and at least 2.4 Å for metals) and no surface tensions. The values in a vacuum are on the same structures. There most ions with two or more negative charges don't bind their last electrons, which only the basis holds in. Ba's radius in SMD is set to 2.68 Å, from Mantina and colleagues (doi:10.1021/jp8111556), in place of PySCF's default of 2.49 Å.", "water": "With outer waters, a water molecule's chemical potential is the step from (H₂O)₁₂ to (H₂O)₁₃, by the means of about 16 searches of each. Without them, it's that of one molecule in the continuum, at 55.34 mol/L.", "properties": "Charges, spins and Wiberg's bond orders are of ωB97M-V's orbitals in SMD, in intrinsic atomic orbitals that are built on the free atoms' Hartree–Fock orbitals. The frontier levels are that calculation's too, where the lowest empty one is often a diffuse state, and the dipole is about the centre of mass.", "tests": "Of 464 species that were searched again with twice the starts, 13 came out over 14 kJ/mol lower with outer waters, which is 2.5 powers of ten in a constant, and 13 as much higher. The largest fall was 25 kJ/mol. Of 925 searches of outer waters on ions that had several, 1 ended over 25 kJ/mol above their middle one, or the lower of two. Such a stray is left out, but wouldn't be noticed in a complex with a ligand, which nearly always has only one. In 189 reactions with no outer waters, ωB97M-V/def2-QZVPPD was 2.9 kJ/mol from the main method on average (4.2% of their free energies' mean size). In 189 reactions with no outer waters, ωB97M-V by Psi4 was 0.9 kJ/mol from the main method on average (1.3% of their free energies' mean size).", "runs": "The runs below include those on rival forms, whose warnings needn't apply to the forms that are used."}, "results": [{"model": "with 12 outer waters", "equation": "[Ba(H₂O)₉]²⁺ + C₆H₅O₇³⁻ ⇌ [Ba(C₆H₅O₇)(H₂O)₅]⁻ + 4 H₂O", "known_error": "Against 553 binding constants that were measured, or follow from measured constants, ωB97M-V's values with 12 outer waters were 2.5 powers of ten off on average (50% of their mean size), with a mean error of +1.8. The other methods' average misses were: PBE0-D3(BJ) 3.3, r²SCAN-D4 2.9, CCSD(T) 2.5 (on 131). Between like-charged cases that differ only in the ion or the ligand, the 2741 changes were off by 67% of their measured mean size, and 92% of the 1754 of a power of ten or more had the right sign. Within one oxidation state, the 2708 changes were off by 67% of their measured mean size, and 92% of the 1736 of a power of ten or more had the right sign. The check of ωB97M-V, whose marks were 2 powers of ten, 50% and 85%, was missed. For the 80 with a ligand that we class, like this one, as binding by three or more donors, the mean error was +6.2, with a standard deviation of 4.0. For the 16 with this case's charges, the mean error was +4.6, with a standard deviation of 1.6. For the 10 with this ion, the mean error was +0.8, with a standard deviation of 3.5. For the 14 with this ligand, the mean error was +4.2, with a standard deviation of 1.5.", "scatter": "Independent searches of one solute's outer waters scatter by about 6 kJ/mol, which here is a standard deviation of about 1.4 in the value.", "log₁₀ K of binding": {"ωB97M-V": 5.0, "PBE0-D3(BJ)": 8.6, "r²SCAN-D4": 7.1}, "agreement": "The 3 methods agree in sign, and span 3.6, or 72% of ωB97M-V's value. They share the structures and the model of the water, whose errors aren't in that spread."}, {"model": "with no outer waters", "equation": "[Ba(H₂O)₉]²⁺ + C₆H₅O₇³⁻ ⇌ [Ba(C₆H₅O₇)(H₂O)₅]⁻ + 4 H₂O", "known_error": "Against 553 binding constants that were measured, or follow from measured constants, ωB97M-V's values with no outer waters were 9.3 powers of ten off on average (185% of their mean size), with a mean error of +9.3. The other methods' average misses were: PBE0-D3(BJ) 10.0, r²SCAN-D4 10.1, LC-ωPBE-D3(BJ) 10.4, CCSD(T) 9.1 (on 188). Between like-charged cases that differ only in the ion or the ligand, the 2741 changes were off by 121% of their measured mean size, and 93% of the 1754 of a power of ten or more had the right sign. Within one oxidation state, the 2708 changes were off by 120% of their measured mean size, and 93% of the 1736 of a power of ten or more had the right sign. The check of ωB97M-V, whose marks were 2 powers of ten, 50% and 85%, was missed. For the 80 with a ligand that we class, like this one, as binding by three or more donors, the mean error was +16.8, with a standard deviation of 9.9. For the 16 with this case's charges, the mean error was +13.9, with a standard deviation of 3.7. For the 10 with this ion, the mean error was +4.3, with a standard deviation of 5.2. For the 14 with this ligand, the mean error was +14.1, with a standard deviation of 5.5.", "log₁₀ K of binding": {"ωB97M-V": 12.3, "PBE0-D3(BJ)": 12.9, "r²SCAN-D4": 12.1, "LC-ωPBE-D3(BJ)": 13.3}, "agreement": "The 4 methods agree in sign, and span 1.2, or 10% of ωB97M-V's value. They share the structures and the model of the water, whose errors aren't in that spread.", "in_another_continuum": {"ωB97M-V in C-PCM": 17.2}}], "free_energy's_parts_kJ_per_mol": {"ωB97M-V energy in a vacuum": -1765.3, "ωB97M-V SMD solvation": 1735.1, "B3LYP-D4 nuclear motion, with spin and symmetry": -40.3, "total with no outer waters": -70.5, "ωB97M-V change to the model with outer waters": 42.1, "total with 12 outer waters": -28.4}, "species": [{"species": "[Ba(H₂O)₉]²⁺", "spin": "singlet", "coordination_number": 9, "shape": "tricapped trigonal prismatic", "bonds_to_the_centre": [{"donor": "H₂O", "B3LYP-D4_lengths_Å": [2.837, 2.84, 2.84, 2.843, 2.843, 2.843, 2.853, 2.855, 2.857], "ωB97M-V_bond_orders": [0.04, 0.04, 0.04, 0.04, 0.04, 0.04, 0.04, 0.04, 0.04]}], "ωB97M-V_charges_e": {"Ba": 1.83, "H₂O, on average": 0.02}, "most_positive_proton": {"on": "O", "ωB97M-V_charge_e": 0.421, "B3LYP-D4_bond_length_Å": 0.969}, "ωB97M-V_levels_eV": {"highest filled": -11.929, "lowest empty": 0.195}, "ωB97M-V_dipole_D": 3.7, "ωB97M-V_SMD_solvation_energy_kJ_per_mol": -777.5, "B3LYP-D4_zero_point_energy_kJ_per_mol": 541.3, "B3LYP-D4_symmetric_stretch_of_the_bonds_to_the_centre_cm⁻¹": 205, "symmetry_number": 6, "searched": {"relaxations by the learned potential": 132, "constitutions ranked by DFT": 6, "forms that DFT began to relax": 6}, "other_forms": [{"form": "[Ba(H₂O)₈]²⁺", "spin": "singlet", "shape": "square antiprismatic", "donors": {"H₂O": 8}, "free_energy_above_it_with_no_outer_waters_kJ_per_mol": {"ωB97M-V": -0.6, "PBE0-D3(BJ)": -3.5, "r²SCAN-D4": 1.4, "LC-ωPBE-D3(BJ)": -4.7}}, {"form": "[Ba(H₂O)₇]²⁺", "spin": "singlet", "shape": "capped trigonal prismatic", "donors": {"H₂O": 7}, "free_energy_above_it_with_no_outer_waters_kJ_per_mol": {"ωB97M-V": 2.5, "PBE0-D3(BJ)": -2.9, "r²SCAN-D4": 5.3, "LC-ωPBE-D3(BJ)": -4.9}}], "forms_compared_with_outer_waters": {"about": "Each is from its own search, and as DFT left it. Their free energies are by ωB97M-V and the learned potential's vibrations, and are unsure by about 10 kJ/mol. ", "forms": [{"form": "[Ba(H₂O)₉]²⁺", "spin": "singlet", "shape": "capped square antiprismatic", "donors": {"H₂O": 9}, "free_energy_kJ_per_mol": 0}, {"form": "[Ba(H₂O)₈]²⁺", "spin": "singlet", "shape": "square antiprismatic", "donors": {"H₂O": 8}, "free_energy_kJ_per_mol": 4}]}, "its_clusters_with_outer_waters": [{"hydrogen_bonds_given_to_the_outer_waters": 17, "hydrogen_bonds_taken_from_them": 6, "ωB97M-V_charge_on_them_e": 0.55, "B3LYP-D4_bonds_to_the_centre_Å": {"H₂O": [2.805, 2.842, 2.847, 2.872, 2.889, 2.909, 2.936, 2.967, 2.967]}, "ωB97M-V_chemical_potential_less_that_with_no_outer_waters_kJ_per_mol": 20.3}, {"hydrogen_bonds_given_to_the_outer_waters": 15, "hydrogen_bonds_taken_from_them": 7, "ωB97M-V_charge_on_them_e": 0.37, "B3LYP-D4_bonds_to_the_centre_Å": {"H₂O": [2.824, 2.869, 2.894, 2.898, 2.91, 2.918, 2.924, 2.926, 2.927]}, "ωB97M-V_chemical_potential_less_that_with_no_outer_waters_kJ_per_mol": 21.2}]}, {"species": "C₆H₅O₇³⁻", "spin": "singlet", "the_ligands'_movable_protons_are_on": {"alcohol O": 1}, "most_positive_proton": {"on": "O", "ωB97M-V_charge_e": 0.385, "B3LYP-D4_bond_length_Å": 0.98}, "ωB97M-V_most_negative_donor's_charge_e": -0.79, "ωB97M-V_levels_eV": {"highest filled": -9.117, "lowest empty": 1.081}, "ωB97M-V_dipole_D": 4.81, "ωB97M-V_SMD_solvation_energy_kJ_per_mol": -1658.4, "B3LYP-D4_zero_point_energy_kJ_per_mol": 300.8, "symmetry_number": 1, "searched": {"relaxations by the learned potential": 264, "constitutions ranked by DFT": 3, "forms that DFT began to relax": 4}, "its_clusters_with_outer_waters": [{"hydrogen_bonds_given_to_the_outer_waters": 0, "hydrogen_bonds_taken_from_them": 10, "ωB97M-V_charge_on_them_e": -0.82, "ωB97M-V_chemical_potential_less_that_with_no_outer_waters_kJ_per_mol": -39.9}, {"hydrogen_bonds_given_to_the_outer_waters": 0, "hydrogen_bonds_taken_from_them": 12, "ωB97M-V_charge_on_them_e": -0.9, "ωB97M-V_chemical_potential_less_that_with_no_outer_waters_kJ_per_mol": -43.4}, {"hydrogen_bonds_given_to_the_outer_waters": 0, "hydrogen_bonds_taken_from_them": 12, "ωB97M-V_charge_on_them_e": -0.86, "ωB97M-V_chemical_potential_less_that_with_no_outer_waters_kJ_per_mol": -43.7}]}, {"species": "[Ba(C₆H₅O₇)(H₂O)₅]⁻", "spin": "singlet", "coordination_number": 8, "shape": "distorted dodecahedral", "bonds_to_the_centre": [{"donor": "carboxyl O (like atom 2) of C₆H₅O₇", "B3LYP-D4_lengths_Å": [2.747], "ωB97M-V_bond_orders": [0.05]}, {"donor": "alcohol OH of C₆H₅O₇", "B3LYP-D4_lengths_Å": [2.76], "ωB97M-V_bond_orders": [0.04]}, {"donor": "carboxyl O (like atom 4) of C₆H₅O₇", "B3LYP-D4_lengths_Å": [2.799], "ωB97M-V_bond_orders": [0.04]}, {"donor": "H₂O", "B3LYP-D4_lengths_Å": [2.8, 2.805, 2.806, 2.841, 2.85], "ωB97M-V_bond_orders": [0.04, 0.04, 0.04, 0.04, 0.04]}], "ωB97M-V_charges_e": {"Ba": 1.82, "C₆H₅O₇": -2.85, "H₂O, on average": 0.01}, "the_ligands'_movable_protons_are_on": {"alcohol O, bound to the centre": 1}, "most_positive_proton": {"on": "O", "ωB97M-V_charge_e": 0.424, "B3LYP-D4_bond_length_Å": 0.97}, "ωB97M-V_levels_eV": {"highest filled": -9.386, "lowest empty": 0.347}, "ωB97M-V_dipole_D": 39.42, "ωB97M-V_SMD_solvation_energy_kJ_per_mol": -577.7, "B3LYP-D4_zero_point_energy_kJ_per_mol": 606.4, "symmetry_number": 0.5, "searched": {"relaxations by the learned potential": 308, "constitutions ranked by DFT": 32, "forms that DFT began to relax": 9}, "other_forms": [{"form": "[Ba(C₆H₅O₇)(H₂O)₄]⁻", "spin": "singlet", "shape": "capped trigonal prismatic", "donors": {"alcohol OH of C₆H₅O₇": 1, "carboxyl O (like atom 4) of C₆H₅O₇": 1, "carboxyl O (like atom 2) of C₆H₅O₇": 1, "H₂O": 4}, "the_ligands'_movable_protons_are_on": {"alcohol O, bound to the centre": 1}, "free_energy_above_it_with_no_outer_waters_kJ_per_mol": {"ωB97M-V": 6.8, "PBE0-D3(BJ)": 3.3, "r²SCAN-D4": 8.8, "LC-ωPBE-D3(BJ)": 1.3}}, {"form": "[Ba(C₆H₅O₇)(H₂O)₆]⁻", "spin": "singlet", "shape": "capped square antiprismatic", "donors": {"carboxyl O (like atom 4) of C₆H₅O₇": 2, "carboxyl O (like atom 2) of C₆H₅O₇": 1, "H₂O": 6}, "the_ligands'_movable_protons_are_on": {"alcohol O": 1}, "free_energy_above_it_with_no_outer_waters_kJ_per_mol": {"ωB97M-V": 32.2, "PBE0-D3(BJ)": 32.9, "r²SCAN-D4": 27.4, "LC-ωPBE-D3(BJ)": 40.5}}], "B3LYP-D4_harmonic_wavenumbers_cm⁻¹": "26i 15i 14 28 32 38 41 43 46 50 51 53 55 56 73 85 96 103 114 128 129 139 141 143 153 166 179 185 187 193 197 199 211 231 244 267 279 301 307 317 326 381 408 419 428 528 530 605 626 674 731 734 775 794 812 839 905 916 939 961 1058 1095 1116 1213 1247 1300 1310 1396 1402 1408 1415 1442 1465 1557 1574 1578 1578 1579 1588 1590 1598 3043 3069 3126 3139 3181 3393 3765 3766 3767 3769 3818 3844 3845 3849 3851", "B3LYP-D4_atoms_Å": "Ba 0.000 0.000 0.000; O 2.420 -0.298 -1.293; C 2.544 0.394 -2.541; C 2.978 1.854 -2.273; C 2.183 2.471 -1.124; O 2.814 3.003 -0.166; O 0.920 2.374 -1.163; C 3.587 -0.329 -3.420; C 4.943 -0.577 -2.740; O 4.938 -0.834 -1.493; O 5.976 -0.554 -3.454; C 1.171 0.347 -3.276; O 1.105 0.921 -4.389; O 0.223 -0.284 -2.723; H 4.048 1.886 -2.028; H 2.823 2.453 -3.183; H 3.191 -1.322 -3.697; H 3.743 0.232 -4.350; O -2.247 1.679 -0.023; O 1.427 1.664 1.821; O 1.432 -2.040 1.276; O -1.400 -0.720 2.365; O -1.810 -1.997 -0.782; H 3.351 -0.579 -1.069; H -3.170 1.385 -0.052; H -2.243 2.537 -0.475; H 1.978 2.258 1.256; H 2.034 1.303 2.484; H 1.123 -2.695 1.921; H 2.257 -2.405 0.921; H -0.971 -1.201 3.090; H -2.021 -0.118 2.803; H -2.493 -2.432 -0.250; H -2.022 -2.224 -1.700", "forms_compared_with_outer_waters": {"about": "Each is from its own search, and as DFT left it. Their free energies are by ωB97M-V and the learned potential's vibrations, and are unsure by about 10 kJ/mol. ", "forms": [{"form": "[Ba(C₆H₅O₇)(H₂O)₅]⁻", "spin": "singlet", "shape": "square antiprismatic", "donors": {"alcohol OH of C₆H₅O₇": 1, "carboxyl O (like atom 4) of C₆H₅O₇": 1, "carboxyl O (like atom 2) of C₆H₅O₇": 1, "H₂O": 5}, "the_ligands'_movable_protons_are_on": {"alcohol O, bound to the centre": 1}, "free_energy_kJ_per_mol": 0}, {"form": "[Ba(C₆H₅O₇)(H₂O)₅]⁻", "spin": "singlet", "shape": "dodecahedral", "donors": {"alcohol OH of C₆H₅O₇": 1, "carboxyl O (like atom 4) of C₆H₅O₇": 1, "carboxyl O (like atom 2) of C₆H₅O₇": 1, "H₂O": 5}, "the_ligands'_movable_protons_are_on": {"alcohol O, bound to the centre": 1}, "free_energy_kJ_per_mol": 32}]}, "its_clusters_with_outer_waters": [{"hydrogen_bonds_given_to_the_outer_waters": 8, "hydrogen_bonds_taken_from_them": 11, "ωB97M-V_charge_on_them_e": -0.23, "B3LYP-D4_bonds_to_the_centre_Å": {"alcohol OH of C₆H₅O₇": [2.728], "carboxyl O (like atom 2) of C₆H₅O₇": [2.786], "carboxyl O (like atom 4) of C₆H₅O₇": [2.816], "H₂O": [2.823, 2.833, 2.841, 2.864, 2.899]}, "ωB97M-V_chemical_potential_less_that_with_no_outer_waters_kJ_per_mol": -15.6}], "the_first_cluster's_B3LYP-D4_atoms_Å": "Ba 0.000 0.000 0.000; O 2.457 -0.370 -1.126; C 2.632 0.098 -2.462; C 3.102 1.563 -2.399; C 2.234 2.351 -1.420; O 2.778 3.092 -0.563; O 0.974 2.173 -1.504; C 3.640 -0.805 -3.210; C 4.949 -1.056 -2.454; O 4.863 -1.349 -1.217; O 6.035 -0.996 -3.082; C 1.268 -0.029 -3.199; O 1.124 0.559 -4.292; O 0.390 -0.768 -2.649; H 4.150 1.606 -2.074; H 3.034 2.024 -3.395; H 3.177 -1.795 -3.361; H 3.848 -0.378 -4.199; O -2.713 0.680 -0.382; O 1.210 2.034 1.571; O 1.565 -1.771 1.617; O -0.943 -0.173 2.736; O -1.184 -2.573 -0.069; H 3.329 -0.750 -0.851; H -3.304 -0.035 -0.662; H -2.795 1.393 -1.084; H 1.880 2.503 1.028; H 1.666 1.589 2.318; H 0.940 -2.393 2.040; H 2.183 -2.327 1.078; H -0.233 0.163 3.312; H -1.699 0.453 2.802; H -1.256 -2.893 0.856; H -2.075 -2.640 -0.479; O -0.835 -2.907 2.654; H -1.030 -1.967 2.881; H -1.168 -3.444 3.387; O -0.830 4.076 -0.823; H -0.099 3.438 -1.027; H -0.984 3.962 0.143; O -2.717 2.626 -2.188; H -2.248 2.244 -2.968; H -2.056 3.208 -1.733; O 6.201 -0.146 -5.662; H 7.145 -0.198 -5.870; H 6.132 -0.462 -4.724; O -1.606 1.336 -4.386; H -0.640 1.153 -4.400; H -1.986 0.455 -4.172; O 3.102 -3.314 -0.081; H 2.360 -3.369 -0.731; H 3.760 -2.725 -0.505; O -2.999 1.582 2.196; H -3.084 1.277 1.260; H -3.900 1.681 2.537; O -1.061 3.598 1.924; H -1.782 2.948 2.066; H -0.237 3.059 1.916; O -3.543 -2.564 -1.508; H -3.860 -3.435 -1.796; H -4.323 -2.131 -1.124; O 1.842 0.215 3.527; H 1.949 -0.567 2.937; H 2.527 0.136 4.206; O -2.086 -1.322 -3.646; H -1.176 -1.180 -3.285; H -2.612 -1.680 -2.903; O 0.892 -3.381 -1.760; H 0.873 -2.500 -2.193; H 0.144 -3.311 -1.126"}], "run_times": ["a search by a learned potential (OrbMol-v2, with a cheap continuum), with single points and forces by B3LYP-D4 in C-PCM water in PySCF (31 atoms): 397 s on 8 vCPUs (Intel Xeon).", "relaxation of the likeliest forms by B3LYP-D4 in C-PCM water, in PySCF, 2 runs (18 to 31 atoms): 375 to 2,583 s each on 8 vCPUs (AMD EPYC).", "a search by a learned potential (OrbMol-v2, with a cheap continuum), with single points by B3LYP-D4 in C-PCM water in PySCF (3 atoms): 18 s on 8 vCPUs (AMD EPYC).", "relaxation of the likeliest forms by B3LYP-D4 in C-PCM water, in PySCF (3 atoms): 17 s on 4 vCPUs (AMD EPYC).", "vibrations by B3LYP-D4 in C-PCM water, in PySCF (3 atoms): 5 s on 4 vCPUs (AMD EPYC).", "def2-TZVPD single points in PySCF, in four functionals in SMD water, and in ωB97M-V also in C-PCM and a vacuum, 9 runs (3 to 31 atoms): 11 to 1,413 s each on 4 vCPUs (AMD EPYC, Intel Xeon).", "vibrations by B3LYP-D4 in C-PCM water, in PySCF, 4 runs (18 to 28 atoms): 273 to 1,017 s each on 16 vCPUs (AMD EPYC).", "a search of outer waters by a learned potential (OrbMol-v2, with a cheap continuum), 9 runs (54 to 73 atoms): 798 to 1,970 s each on 32 vCPUs (AMD EPYC, Intel Xeon).", "relaxation with outer waters by B3LYP-D4 in C-PCM water, in PySCF, 7 runs (54 to 64 atoms): 632 to 1,693 s each on 16 vCPUs (AMD EPYC, Intel Xeon).", "def2-TZVPD single points in PySCF, in three functionals in SMD water, 7 runs (54 to 64 atoms): 712 to 1,557 s each on 32 vCPUs (AMD EPYC, Intel Xeon).", "vibrations with outer waters by B3LYP-D4 in C-PCM water, in PySCF, 17 runs (54 to 70 atoms): 1,976 to 7,204 s each on 32 vCPUs (AMD EPYC, Intel Xeon).", "a search by a learned potential (OrbMol-v2, with a cheap continuum), with single points by B3LYP-D4 in C-PCM water in PySCF (18 atoms): 146 s on 16 vCPUs (Intel Xeon).", "a search by a learned potential (OrbMol-v2, with a cheap continuum), with single points and forces by B3LYP-D4 in C-PCM water in PySCF (43 atoms): 2,353 s on 16 vCPUs (Intel Xeon).", "relaxation of the likeliest forms by B3LYP-D4 in C-PCM water, in PySCF (43 atoms): 4,021 s on 16 vCPUs (Intel Xeon).", "def2-TZVPD single points in PySCF, in four functionals in SMD water, and in ωB97M-V also in C-PCM and a vacuum, 2 runs (31 to 34 atoms): 1,638 to 2,105 s each on 8 vCPUs (Intel Xeon).", "def2-TZVPD single points in PySCF, in four functionals in SMD water, and in ωB97M-V also in C-PCM and a vacuum, 2 runs (37 to 40 atoms): 1,008 to 3,039 s each on 16 vCPUs (AMD EPYC, Intel Xeon).", "vibrations by B3LYP-D4 in C-PCM water, in PySCF, 3 runs (31 to 37 atoms): 965 to 2,953 s each on 32 vCPUs (AMD EPYC, Intel Xeon).", "a search for forms with more bound waters by a learned potential (OrbMol-v2, with a cheap continuum), with single points by B3LYP-D4 in C-PCM water in PySCF (37 atoms): 96 s on 16 vCPUs (Intel Xeon).", "relaxation with outer waters by B3LYP-D4 in C-PCM water, in PySCF, 2 runs (70 to 73 atoms): 2,456 to 6,737 s each on 32 vCPUs (AMD EPYC).", "def2-TZVPD single points in PySCF, in three functionals in SMD water, 2 runs (70 to 73 atoms): 1,504 to 1,977 s each on 60 vCPUs (Intel Xeon)."]}